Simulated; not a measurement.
{"property": "adsorption energy", "adsorbate": "N2", "adsorbate_name": "nitrogen", "adsorbate_formula": "N2", "surface": "bare C54-TiSi₂(001)", "series": ["Adsorption of light diatomic gases on bare C54-TiSi₂(001), changing the molecule", "Adsorption of N2 on bare silicides and aluminides, changing the compound"], "definition": "The energy of the slab with one adsorbate, less those of the relaxed clean slab and the free adsorbate, so that a negative one means binding. It has no zero-point, thermal or spin–orbit term.", "method": "Plane-wave PAW DFT, with a dipole correction and Gaussian smearing of 0.2 eV, extrapolated to none. r²SCAN+rVV10 relaxed the slabs at a cutoff of 570 eV with a shifted 2×2 mesh, and their energies are single points with a Γ-centred 3×3 mesh. rev-vdW-DF2, vdW-DF2, optB88-vdW and RPBE each relaxed the lowest structure and its references again, with no search of its own (so a looser form may be lower in it) and with the slab scaled to its own lattice, at 510 eV (570 for vdW-DF2 and optB88-vdW). The free adsorbate is in a box, at Γ with 0.01 eV of smearing. The DFT code's cutoffs are the middle of a smooth edge, and its single points have its search for lower electronic states. The slab's runs have no spin.", "slab": "The slab was cut from the bulk crystal, with 4 atomic layers. The lowest 2 are held at the bulk's places. Its cell has 32 Ti and 64 Si, and one adsorbate on one side, which is 0.64 per nm².", "search": "The learned potential PET-MAD with D3 and another learned potential proposed poses from 208 starts and 24 further moves. DFT took a few steps in 8 trials, and went on to relax 5. The search was for the whole molecule, and didn't look for its reactions, whose products may lie much lower. Starts were put in contact, so a barrier may lie between the gas and a structure here.", "known_errors": "This sort of face wasn't checked against measurements. On others r²SCAN+rVV10 mostly bound small adsorbates too strongly, with mean errors of 23% for atoms, radicals and CO on bare metals, 31% for other molecules there and 41% on bare conducting compounds. Against the RPA on its own structures, on Cu, Ru, Mo and TiN, r²SCAN+rVV10 bound molecules more strongly by 0.42 eV on average (44%, in 38 cases), and atoms and radicals by 0.45 eV (12%, in 17). rev-vdW-DF2 did so by 21% and 13%. In 70 random cases, two searches that were at least as thorough as this one differed by over 0.05 eV in five (by up to 1.2 eV, or about 50%), and in a sixth only one of them found a minimum with the molecule whole. So a lower structure is missed in a few per cent or more. In 25 cases, 1.3 to 2 times the area moved the energy by 0.02 eV on average (1%), and 0.19 at most. On ten metallic faces two more held layers moved CO's and O's energies by 0.06 eV on average (2%), and by 0.13 at most.", "notes": ["This four-layer slab takes a slight (2×1) distortion, which is calculated and not a measured one.", "The energies here count from a higher, metastable form."], "doubts": ["Some of these results are doubtful; see the notes after them."], "adsorption_energy_eV": {"r²SCAN+rVV10": -0.95, "rev-vdW-DF2": -0.98, "vdW-DF2": null, "optB88-vdW": null, "RPBE": 0.0}, "why_null": {"vdW-DF2": "The slab doesn't keep its form in that functional, where atoms of the clean one moved by up to 1.1 Å.", "optB88-vdW": "The slab doesn't keep its form in that functional, where atoms of the clean one moved by up to 1.1 Å."}, "agreement": "The functionals disagree on the sign, which is negative only in r²SCAN+rVV10 and rev-vdW-DF2. They span 0.98 eV, or 103% of r²SCAN+rVV10's value.", "in_r²SCAN+rVV10": {"geometry": {"about": "A bond here is a distance within 0.4 Å of the sum of two covalent radii, or 0.3 Å with H.", "binding": "2 of its N are each bonded to 1 Si and 2 Ti of the surface. Within the slab 1 Si–Ti bond opened.", "bonds_to_the_surface": {"adsorbate N to surface Ti": {"ang": [2.04, 2.05, 2.25, 2.27], "bond_index_ICOBI": [0.59, 0.57, 0.35, 0.34]}, "adsorbate N to surface Si": {"ang": [1.76, 1.77], "bond_index_ICOBI": [0.8, 0.78]}}, "height_of_its_lowest_N_over_the_outermost_Si_and_Ti_ang": 0.37, "its_most_changed_bonds_free_and_adsorbed_ang": {"N–N": [[1.092, 1.412]]}, "largest_move_in_the_slab_but_for_H_ang": {"Si": 0.64}, "shortest_distance_to_its_periodic_images_ang": 11.44}, "parts_of_the_energy_eV": {"straining_the_slab": 1.28, "straining_the_adsorbate": 3.87, "joining_the_two_in_those_shapes": -6.1}, "rVV10's_term_within_the_whole_eV": -0.17, "bader_charges_e": {"net_on_the_adsorbate's_atoms": -2.61, "at_its_closest_bonds_before_and_after": {"surface Si": [-0.66, 0.53], "adsorbate N": [0.0, -1.3], "surface Ti": [1.23, 1.36]}}, "dipole_of_the_free_adsorbate_debye": 0.0, "work_function_clean_and_covered_eV": [3.84, 3.96], "d_band_centre_of_the_clean_site_from_the_fermi_level_eV": {"Ti": 0.96}, "vibrations": {"about": "Harmonic and unscaled. The slab is fixed but for atoms bonded to the adsorbate (unless 6.5 or more times as heavy as their partner), so some modes are partly the slab's. The zero-point change is with all of it fixed. The adsorbed list has only modes with over 12% of their kinetic energy on the adsorbate. Modes against the surface are rough, and those under 100 cm⁻¹ aren't listed.", "free_per_cm": [2430], "adsorbed_per_cm": [978, 807, 763, 492, 445, 392, 331, 259, 164, 161], "change_of_zero_point_energy_on_adsorption_eV": 0.07}, "other_relaxed_structures": [{"binding": "1 of its N is bonded to 1 Ti of the surface.", "closest_bonds": ["adsorbate N to surface Ti, 2.14 Å"], "energy_from_the_same_zero_eV": -0.79}, {"binding": "2 of its N are each bonded to 1 Si and 1 Ti of the surface.", "closest_bonds": ["adsorbate N to surface Ti, 2.01 Å", "adsorbate N to surface Ti, 2.05 Å"], "energy_from_the_same_zero_eV": -0.76}, {"binding": "2 of its N are each bonded to 1 Si and 2 Ti of the surface. It has gone into one of the slab's bonds. Within the slab 3 Si–Si and 4 Si–Ti bonds opened and 2 Si–Si bonds formed.", "energy_from_the_same_zero_eV": -0.65}], "structure": {"about": "In Å, from the slab's nearest atom, with z along the outward normal.", "cell_ang": [[12.547, 0.0, 0.0], [-1.763, 12.492, 0.0], [0.0, 0.0, 23.0]], "adsorbate": ["N 0.66 -2.55 0.13", "N 1.23 -1.26 0.15"], "nearest_atoms_of_the_slab": ["Si 0.00 0.00 0.00", "Si 1.93 -3.78 -0.02", "Ti -1.31 -2.84 -0.31", "Ti 3.20 -0.97 -0.30", "Ti 0.96 -1.91 -2.00", "Si -0.51 -5.46 -0.16", "Si 2.46 1.65 -0.17", "Si -0.77 -4.11 -2.40", "Si 2.69 0.30 -2.41", "Si 1.83 -4.56 -2.35", "Si 0.11 0.76 -2.34", "Si -1.69 -1.41 -2.40", "Si 3.61 -2.38 -2.40", "Si -2.34 -0.47 -0.27", "Si 4.30 -3.30 -0.26", "Ti 2.16 -6.24 -0.28"]}}, "as_the_other_functionals_relaxed_it": {"rev-vdW-DF2": {"lattice_longer_by_percent": 0.6, "binding": "2 of its N are each bonded to 1 Si and 2 Ti of the surface.", "bond_from_its_N_to_Ti_ang": 2.05}, "RPBE": {"lattice_longer_by_percent": 1.3, "binding": "2 of its N are each bonded to 1 Si and 2 Ti of the surface.", "bond_from_its_N_to_Ti_ang": 2.07}}, "orbital_levels_from_the_vacuum_eV": {"about": "An empty level within 1.2 eV of the vacuum is left out.", "r²SCAN+rVV10": {"free_adsorbate": {"highest_filled": -10.7, "lowest_empty": -1.54}}}, "notes_on_the_results": {"doubts": ["In rev-vdW-DF2 an atom of the slab far from the adsorbate moved by 0.5 Å, so that value may depend on the size of the cell, and compare two forms of the slab.", "In RPBE an atom of the slab far from the adsorbate moved by 0.5 Å, so that value may depend on the size of the cell, and compare two forms of the slab."]}, "runs_below": "They are those on the slab with its adsorbate, and any that ran out of memory. The references' had like inputs, and are left out with their warnings. The first steps were stopped after six on purpose, which the DFT code can call a failure.", "run_times": ["relaxations with a learned potential, and not DFT (98 atoms): 28 s on one shared H100.", "search for poses with the learned potential PET-MAD-S 1.6.0 and D3 (98 atoms): 778 s on 16 vCPUs (AMD EPYC).", "r²SCAN+rVV10 first steps from several poses in the DFT code, 2 runs (98 atoms): 1,011 to 1,106 s each on 8 vCPUs (Intel Xeon).", "r²SCAN+rVV10 relaxation, 3 runs (98 atoms): 157 to 343 s each on 8 vCPUs (AMD EPYC, Intel Xeon).", "r²SCAN+rVV10 forces at displaced structures, for vibrations, in the DFT code (98 atoms): 3,424 s on 8 vCPUs (Intel Xeon).", "run in the DFT code that needed more memory, 2 runs: 457 to 1,124 s each on 8 vCPUs (AMD EPYC, Intel Xeon).", "r²SCAN+rVV10 single point (98 atoms): 301 s on 16 vCPUs (AMD EPYC).", "r²SCAN+rVV10 single point, 3 runs (98 atoms): 298 to 759 s each on 8 vCPUs (AMD EPYC, Intel Xeon).", "rev-vdW-DF2 relaxation (98 atoms): 157 s on 8 vCPUs (AMD EPYC).", "rev-vdW-DF2 single point (98 atoms): 105 s on 8 vCPUs (AMD EPYC).", "vdW-DF2 relaxation (98 atoms): 561 s on 8 vCPUs (Intel Xeon).", "vdW-DF2 single point (98 atoms): 116 s on 8 vCPUs (AMD EPYC).", "optB88-vdW relaxation (98 atoms): 673 s on 8 vCPUs (Intel Xeon).", "optB88-vdW single point (98 atoms): 110 s on 8 vCPUs (AMD EPYC).", "RPBE relaxation (98 atoms): 194 s on 8 vCPUs (AMD EPYC).", "RPBE single point (98 atoms): 81 s on 8 vCPUs (AMD EPYC)."]}